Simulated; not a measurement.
{"formula": "YSc3(BO3)4", "space_group": "P-1", "property": "Seebeck coefficient against doping and temperature", "of": {"carriers": "electrons"}, "method": {"name": "Boltzmann equation at a constant relaxation time, on HSE06's bands with spin–orbit coupling, as our own script fitted them to its levels and r²SCAN's", "program": "The DFT code and BoltzTraP2 26.3.1", "known_error": "In our only tests with gaps over 1 eV in r²SCAN, on three oxides and TiCoSb, whose gaps reach 2.2 eV, it fell short of all 14 measured coefficients, typically by a third."}, "notes": ["BoltzTraP2 interpolated the bands from 267 k-points that symmetry leaves distinct, and misses further points near the edges by about 2 meV.", "Each mass is that of one parabolic band with as many electrons and the same conductivity or Seebeck coefficient.", "The values without an axis are for grains of all orientations side by side. In so low a symmetry the axes are the conductivity's principal ones, which are found anew at each doping and temperature.", "While one sign of carrier conducts, the coefficient depends on how the relaxation time changes with energy, and not on its length. The second set of values has scattering in proportion to the density of states, which in doped crystals missed measurements by more, nearly always falling short, and sometimes had the wrong sign.", "Doping only moves the Fermi level in the static crystal's bands, which is crude at 10²¹ per cm³. Phonon drag and polarons are left out, and whether the crystal can be so doped or so heated isn't calculated.", "The remaining notes are on the crystal's structure and ground state.", "The gap in r²SCAN is typically 20 to 30% too narrow, by our tests."], "caution": "Some of these results are doubtful; see the notes after them.", "structure": {"cell": {"a": 4.812, "b": 5.901, "c": 7.639, "alpha": 105.11, "beta": 90.13, "gamma": 90.04}, "sites": [["Y", "1a", 0, 0, 0], ["Sc", "1b", 0, 0, 0.5], ["Sc", "1e", 0.5, 0.5, 0], ["Sc", "1h", 0.5, 0.5, 0.5], ["B", "2i", 0.0025, 0.4933, 0.7461], ["B", "2i", 0.4973, 0.9966, 0.2588], ["O", "2i", 0.1436, 0.3534, 0.6007], ["O", "2i", 0.1512, 0.6267, 0.8909], ["O", "2i", 0.2124, 0.997, 0.2637], ["O", "2i", 0.2847, 0.4955, 0.2509], ["O", "2i", 0.3513, 0.8536, 0.6061], ["O", "2i", 0.3721, 0.1506, 0.8874]], "relaxed_in": "r²SCAN", "starting_structure": "a guess, made by putting other elements into another crystal's structure, and relaxing or resizing it with learned potentials"}, "values": {"net_doping_per_cm3": [1e+18, 1e+19, 1e+20, 1e+21], "seebeck_coefficient_microvolt_per_K": {"300 K": [-575, -379, -203, -87], "600 K": [-703, -505, -312, -143], "900 K": [-764, -566, -369, -183]}, "seebeck_coefficient_with_scattering_by_density_of_states_microvolt_per_K": {"300 K": [-486, -290, -114, -30], "600 K": [-600, -403, -212, -63], "900 K": [-672, -474, -279, -102]}, "seebeck_coefficient_by_axis_microvolt_per_K": {"best conducting": {"300 K": [-574, -378, -202, -89], "600 K": [-704, -507, -314, -146], "900 K": [-766, -568, -372, -186]}, "second": {"300 K": [-575, -380, -203, -90], "600 K": [-708, -511, -318, -150], "900 K": [-771, -573, -376, -190]}, "third": {"300 K": [-574, -378, -203, -82], "600 K": [-696, -498, -305, -131], "900 K": [-753, -555, -358, -171]}}, "conductivity_over_relaxation_time_1e18_per_ohm_m_s": {"300 K": [0.018, 0.17, 1.7, 14], "600 K": [0.014, 0.14, 1.4, 12], "900 K": [0.011, 0.11, 1.1, 9.4]}, "conductivity_over_relaxation_time_by_axis_1e18_per_ohm_m_s": {"best conducting": {"300 K": [0.019, 0.19, 1.8, 16], "600 K": [0.016, 0.16, 1.5, 13], "900 K": [0.012, 0.12, 1.2, 10]}, "second": {"300 K": [0.017, 0.17, 1.7, 14], "600 K": [0.014, 0.14, 1.4, 12], "900 K": [0.011, 0.11, 1.1, 9.8]}, "third": {"300 K": [0.017, 0.16, 1.6, 13], "600 K": [0.013, 0.13, 1.3, 11], "900 K": [0.0097, 0.097, 0.95, 8.0]}}, "fermi_level_above_the_conduction_band_bottom_eV": {"300 K": [-0.1, -0.04, 0.03, 0.15], "600 K": [-0.28, -0.16, -0.04, 0.12], "900 K": [-0.49, -0.31, -0.13, 0.07]}, "conductivity_mass_in_electron_masses": {"300 K": [1.6, 1.6, 1.7, 2.0], "600 K": [2.0, 2.0, 2.0, 2.3], "900 K": [2.6, 2.6, 2.6, 3.0]}, "seebeck_mass_in_electron_masses": {"300 K": [1.9, 1.9, 2.1, 3.1], "600 K": [2.5, 2.5, 2.6, 2.8], "900 K": [2.7, 2.7, 2.7, 2.8]}, "highest_power_factor_over_relaxation_time_1e10_W_per_m_K2_s": {"300 K": 11, "600 K": 25, "900 K": 31}, "doping_at_that_power_factor_per_cm3": {"300 K": 8e+20, "600 K": 8e+20, "900 K": 1e+21}, "seebeck_coefficient_at_that_power_factor_microvolt_per_K": {"300 K": -99, "600 K": -156, "900 K": -183}, "with_a_coefficient_of_at_least_100_microvolt_per_K": {"highest_power_factor_over_relaxation_time_1e10_W_per_m_K2_s": {"300 K": 11}, "doping_at_that_power_factor_per_cm3": {"300 K": 7e+20}, "seebeck_coefficient_at_that_power_factor_microvolt_per_K": {"300 K": -101}}, "gap_of_these_bands_eV": 6.26}, "ground_state": {"method": "r²SCAN", "program": "dft", "energy_above_hull_meV_per_atom": 14, "magnetic_order": "none"}, "notes_on_the_results": {"notes": ["The bands are r²SCAN's, corrected by a fit to HSE06's own levels at 40 k-points. Near the edges the fit misses a point that is left out of it by about 4 meV, on average.", "The bands have a gap of 6.26 eV, against a gap of 4.78 eV in r²SCAN with spin–orbit coupling.", "Within 0.3 eV of their bottom, the conduction bands have minima at the zone-boundary point k = (0.5, −0.5, 0) (one valley), at Γ (one valley, 0.06 eV higher) and at the zone-boundary point k = (0.5, −0.5, 0) (one valley, 0.11 eV higher). Here k is in the reciprocal axes of the conventional cell. Valleys with a barrier of under 15 meV between them count as one.", "The highest power factor is sought among the dopings of 10¹⁷ to 10²¹ per cm³ that give the coefficient the carriers' own sign, and leave the Fermi level within 0.5 eV of the gap. At 900 K it is still rising at one of those limits. At 300 K its coefficient is under 100 μV/K in size, so the carriers' own conduction of heat would leave a poor thermoelectric."]}, "run_times": {"this_property": ["r²SCAN+SOC single point with band energies, 5 runs (20 atoms, 48 k-points): from 16 s (bands at 10 k-points) to 46 s (bands at 90 k-points) on 16 vCPUs, summing to 2.5 min.", "Gaussian-process model of a hybrid's correction to the bands, 3 runs: 2 to 3 s each on 4 vCPUs (AMD EPYC), summing to 8 s.", "HSE06+SOC single point with band energies, 2 runs (20 atoms, 18 k-points, light settings): 41 s (bands at 12 k-points) and 2.5 min (bands at 18 k-points) on 16 vCPUs.", "BoltzTraP2, band interpolation and Boltzmann transport (20 atoms, 20 bands, 267 irreducible k-points): 7 s on 4 vCPUs (AMD EPYC).", "BoltzTraP2, band interpolation and search for valleys (20 atoms, 20 bands, 267 irreducible k-points): 3 s on 4 vCPUs (AMD EPYC).", "Together these used 92 vCPU-minutes."]}}